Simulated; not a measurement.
{"formula": "SrPtTe", "space_group": "P6_3/mmc", "property": "plasma frequency and Fermi velocity", "method": {"name": "r²SCAN+rVV10", "program": "The DFT code and BoltzTraP2 26.3.1", "known_error": "In our tests on 28 metals, its plasma frequencies missed the measured ones by 13% in the median and were mostly too high, most of all in the magnets Fe and FeSn, at 1.7 and 2.6 times the measured."}, "notes": ["The sums over the Fermi surface are at 300 K, without spin–orbit coupling. The plasma frequency is Drude's, unscreened. All electrons are taken to have one mean free path λ, which isn't calculated. Correlations that make electrons heavier are left out."], "caution": "Some of these results are doubtful; see the notes after them.", "structure": {"cell": {"a": 4.586, "c": 8.585}, "sites": [["Sr", "2a", 0, 0, 0], ["Pt", "2c", "1/3", "2/3", 0.25], ["Te", "2d", "1/3", "2/3", 0.75]], "relaxed_in": "r²SCAN+rVV10", "starting_structure": "a calculated one from the Alexandria database"}, "values": {"plasma_frequency_eV": 1.17, "rms_fermi_velocity_1e5_m_per_s": 6.05, "resistivity_times_mean_free_path_1e-16_ohm_m2": 236, "lowest_plasma_frequency_eV": 0.43, "highest_plasma_frequency_eV": 1.41, "resistivity_times_mean_free_path_along_best_axis_1e-16_ohm_m2": 171, "resistivity_times_mean_free_path_along_worst_axis_1e-16_ohm_m2": null}, "ground_state": {"method": "r²SCAN+rVV10", "program": "dft", "energy_above_hull_meV_per_atom": 140, "magnetic_order": "none"}, "notes_on_the_results": {"notes": ["The plasma frequency is 1.41 eV in the ab plane and 0.43 along c, with a root mean square of 1.17. On their own k-mesh, these sums have 0.038 states per eV and atom at the Fermi level.", "The resistivity times λ is 171 × 10⁻¹⁶ Ω m² in the ab plane and 1000 along c, with a harmonic mean of 236. A product of over 999 isn't given as a value, since it is only rough, and the k-mesh's noise can make it far too low.", "These figures aren't quite converged: between the two densest k-meshes that were used, the lowest, the middle and the highest plasma frequency differ by 0.00, 0.06 and 0.06 eV, and their root mean square by 4%.", "A check of the slopes at some points suggests that the interpolation makes the plasma frequency about 3% too low.", "In this method it has few carriers, whose number rests on a slight overlap of the bands, so these figures are only rough."]}, "run_times": {"this_property": ["r²SCAN+rVV10 single point with band energies, 2 runs (6 atoms, 405 k-points): 18 s (bands at 56 k-points) and 25 s (bands at 120 k-points) on 4 vCPUs (Intel Xeon).", "r²SCAN+rVV10 single point with band energies, 19 runs (6 atoms, 405 k-points): from 5 s (bands at 320 k-points) to 45 s (bands at 1,804 k-points) on 16 vCPUs, summing to 6.1 min.", "BoltzTraP2, band interpolation and Boltzmann transport, 5 runs (6 atoms, 6 bands): from 2 s (56 irreducible k-points) to 27 s (1,694 irreducible k-points) on 4 vCPUs (AMD EPYC), summing to 44 s.", "BoltzTraP2, band interpolation and Boltzmann transport, 2 runs (6 atoms, 6 bands): 3.0 min (4,640 irreducible k-points) and 21 min (12,628 irreducible k-points) on 32 vCPUs (AMD EPYC).", "Together these used 15 vCPU-hours."]}}